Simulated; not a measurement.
{"formula": "Al2Se2S", "space_group": "Imm2", "property": "infrared spectrum", "method": {"name": "r²SCAN+rVV10, from the harmonic vibrations at Γ and the Born charges, with the response to a field in r²SCAN", "program": "dft", "known_error": "In our tests of r²SCAN on 200 measured infrared and Raman lines of 41 crystals, half of the frequencies were within 1.6% and nine in ten within 7%, soft ones worst, but no intensity was compared with a measurement."}, "notes": ["By symmetry, the optical modes are 2A2, seen in Raman spectra alone; and 4A1 + 2B1 + 4B2, seen in both Raman and infrared spectra.", "Only a few kinds of bond are examined in naming a mode's motion, so it may also stretch others.", "The lines are at their harmonic, transverse frequencies. Stability away from Γ wasn't calculated. Intensities are areas, averaged over directions and for a mole of the formula as it's written. A relative one has the largest as 100, and is null where symmetry forbids the line. Brackets give the direction of the field that is absorbed. Only the main shares of the kinetic energy are given.", "The remaining notes are on the crystal's structure and ground state.", "The gap in r²SCAN+rVV10 is typically 20 to 30% too narrow, by our tests."], "caution": "Some of these results are doubtful; see the notes after them.", "values": {"infrared_active_lines": 10, "strongest_line_cm-1": 311, "its_intensity_km_per_mol": 619, "total_intensity_km_per_mol": 1996, "highest_polar_longitudinal_frequency_cm-1": 545, "lines": [{"frequency_cm-1": 96, "symmetry": "B1 (∥ a)", "relative_intensity": 6, "raman_active": true, "kinetic_energy": "S 87%"}, {"frequency_cm-1": 107, "symmetry": "A2", "relative_intensity": null, "raman_active": true, "kinetic_energy": "Se 73%, Al 27%"}, {"frequency_cm-1": 134, "symmetry": "B2 (∥ b)", "relative_intensity": 0, "raman_active": true, "kinetic_energy": "Se 74%, Al 16%"}, {"frequency_cm-1": 141, "symmetry": "A1 (∥ c)", "relative_intensity": 1, "raman_active": true, "kinetic_energy": "Se 92%"}, {"frequency_cm-1": 204, "symmetry": "A1 (∥ c)", "relative_intensity": 1, "raman_active": true, "kinetic_energy": "S 57%, Al 27%, Se 17%"}, {"frequency_cm-1": 259, "symmetry": "B2 (∥ b)", "relative_intensity": 5, "raman_active": true, "kinetic_energy": "Se 52%, S 28%, Al 20%"}, {"frequency_cm-1": 298, "symmetry": "A2", "relative_intensity": null, "raman_active": true, "kinetic_energy": "Al 73%, Se 27%"}, {"frequency_cm-1": 311, "symmetry": "B1 (∥ a)", "relative_intensity": 100, "raman_active": true, "kinetic_energy": "Al 75%, Se 25%"}, {"frequency_cm-1": 334, "symmetry": "A1 (∥ c)", "relative_intensity": 62, "raman_active": true, "kinetic_energy": "Al 74%, Se 26%"}, {"frequency_cm-1": 359, "symmetry": "B2 (∥ b)", "relative_intensity": 28, "raman_active": true, "kinetic_energy": "Al 89%"}, {"frequency_cm-1": 489, "symmetry": "A1 (∥ c)", "relative_intensity": 22, "raman_active": true, "kinetic_energy": "Al 70%, S 30%", "motion": "stretches Al–S"}, {"frequency_cm-1": 492, "symmetry": "B2 (∥ b)", "relative_intensity": 97, "raman_active": true, "kinetic_energy": "Al 53%, S 46%", "motion": "stretches Al–S"}]}, "structure": {"cell": {"a": 3.814, "b": 11.353, "c": 5.498}, "sites": [["Al", "4d", 0, 0.1558, 0], ["Se", "4d", 0, 0.3386, 0.2267], ["S", "2a", 0, 0, 0.2333]], "relaxed_in": "r²SCAN+rVV10", "starting_structure": "a calculated one, made by putting other elements into a structure from the Materials Project or the Crystallography Open Database and relaxing it with the learned potential PET-OMat"}, "ground_state": {"method": "r²SCAN+rVV10", "program": "dft", "energy_above_hull_meV_per_atom": 19, "magnetic_order": "none"}, "notes_on_the_results": {"notes": ["The second strongest line, at 492 cm⁻¹, is 97% as strong as the strongest, so a small error could make them change places.", "The Born charges, as means over directions and each element's atoms, are 2.53 for Al, −1.64 for Se and −1.78 for S. A line's dipole needn't follow from the mean Born charges, since their principal values run from −2.10 to −0.82 for Se and from −2.80 to −1.10 for S."]}, "run_times": {"this_property": ["r²SCAN+rVV10 finite-difference Γ-point phonons with their ground state (5 atoms, 128 k-points): 43 s on 16 vCPUs (Intel Xeon).", "r²SCAN DFPT permittivity and Born charges with their ground state (5 atoms, 128 k-points, further k-points of its own for the field's response): 52 s on 4 vCPUs (Intel Xeon).", "Together these used 15 vCPU-minutes."]}}